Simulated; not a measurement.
{"formula": "Ca3GaN3", "space_group": "P2_1/c", "property": "spin–orbit splittings at the band edges", "method": {"name": "r²SCAN with spin–orbit coupling", "program": "dft", "known_error": "In our tests on 11 semiconductors with no atom heavier than tellurium, r²SCAN's split-off energies were typically 5% under the measured ones (in Carrier and Wei, arXiv:cond-mat/0403409), while its gaps are usually too narrow, and its spin splittings have had only one test against measurement (Sakano et al., arXiv:1205.3005)."}, "notes": ["The bands, and so the gap, were made self-consistent with spin–orbit coupling, with no atom moved.", "The crystal has an inversion, which with time reversal keeps every level twofold, so no band's spins are split.", "Coordinates of k are in the reciprocal axes of the conventional cell.", "The remaining notes are on the crystal's structure and ground state.", "The gap in r²SCAN is typically 20 to 30% too narrow, by our tests."], "caution": "The crystal's structure or ground state is in some doubt; see the notes after the results.", "structure": {"cell": {"a": 6.94, "b": 6.09, "c": 9.843, "beta": 93.51}, "sites": [["Ca", "4e", 0.0846, 0.1511, 0.149], ["Ca", "4e", 0.3482, 0.7281, 0.8044], ["Ca", "4e", 0.3803, 0.2192, 0.9267], ["Ga", "4e", 0.1639, 0.5987, 0.0594], ["N", "4e", 0.1031, 0.0334, 0.3754], ["N", "4e", 0.2639, 0.6096, 0.5249], ["N", "4e", 0.3543, 0.0711, 0.6695]], "relaxed_in": "r²SCAN", "starting_structure": "a guess, made by putting other elements into another crystal's structure, and relaxing or resizing it with learned potentials"}, "values": {"r²SCAN_gap_without_the_coupling_eV": 2.78, "r²SCAN_gap_with_the_coupling_eV": 2.78, "valence_top_at": "near k = (0.5, 0.25, 0)", "conduction_bottom_at": "Γ", "valence_spin_splitting_meV": 0, "valence_spin_splitting_coefficient_α_eV_Å": 0, "conduction_spin_splitting_meV": 0, "conduction_spin_splitting_coefficient_α_eV_Å": 0}, "ground_state": {"method": "r²SCAN", "program": "dft", "energy_above_hull_meV_per_atom": 16, "magnetic_order": "none"}, "notes_on_the_results": {"notes": ["Without the coupling, neither edge is a threefold level that lies clear of the other bands, so no split-off energy is given.", "The remaining notes are on the crystal's structure and ground state.", "The crystal lies 16 meV per atom above another structure of this formula, one from the Materials Project in space group P6_3/m."]}, "run_times": {"this_property": ["r²SCAN+SOC single point with band energies (28 atoms, 24 k-points, with a search for the band edges over many further k-points): 26 s on 16 vCPUs (AMD EPYC)."]}}